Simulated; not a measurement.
{"formula": "YNb2O5N", "space_group": "P1", "property": "orbital make-up of the electronic states", "method": {"name": "r²SCAN, with Löwdin's projections of the states", "program": "our DFT code", "known_error": "In our tests on 61 crystals, our DFT code and VASP agreed within 0.05 eV on a centre and 1 point on a share nine times in ten, but another choice of orbitals often changes a share by 10 to 60% of itself, and typically moves a centre by 0.1 eV, or by 0.3 for an early metal's d and 0.7 for a metal's p."}, "notes": ["Our DFT code projects the states on free atoms' orbitals, made orthogonal by Löwdin's method, and our own script averages over energy, so counts and shares are approximate.", "A shell's centre is the mean energy of the middle 80% of its filled states, over all its element's atoms, and its marks are the means around their 10% and 90% points. Its count includes its share of the bonds, so a formally empty shell has one too.", "What a shell has below the lowest energy that is counted, as in the 2s bands of N, O and F, is left out, so its count can be short.", "Energies are from the valence-band top, and states are counted down to −12 eV. A shell may have gaps between its marks, so its centre is a mean and needn't be a level. Weight in a distant band can pull a mark far out, and the centre too.", "The shares of the highest filled and the lowest empty state are means over any states that are degenerate with them. Those within 0.3 eV can differ, since a flatter band nearby can outweigh that state.", "The rest of the states lies in shells that aren't named, such as most elements' outer s, or in no orbital, as between the atoms. Most metals' empty p shells aren't projected on, so their neighbours' counts and shares take in part of that weight.", "The d shell of Y is wide enough to take in part of the neighbours' states, so its weight in the filled states can be too high.", "The remaining notes are on the crystal's structure and ground state.", "The gap in r²SCAN is typically 20 to 30% too narrow, by our tests."], "values": {"filled_shells": {"Y 4d": {"electrons_per_atom": 1.1, "centre_eV": -3.54, "lower_mark_eV": -5.3, "upper_mark_eV": -1.4}, "Nb 4d": {"electrons_per_atom": 2.6, "centre_eV": -4.13, "lower_mark_eV": -5.6, "upper_mark_eV": -1.7}, "O 2p": {"electrons_per_atom": 4.9, "centre_eV": -3.24, "lower_mark_eV": -5.3, "upper_mark_eV": -1.5}, "N 2p": {"electrons_per_atom": 4.0, "centre_eV": -1.79, "lower_mark_eV": -4.5, "upper_mark_eV": -0.4}}, "shares_within_0.3_eV_of_the_valence_band_top_percent": {"N 2p": 63, "O 2p": 19, "Nb 4d": 12, "Y 4d": 3, "the rest": 3}, "shares_within_0.3_eV_of_the_conduction_band_bottom_percent": {"Nb 4d": 77, "O 2p": 13, "Y 4d": 3, "N 2p": 2, "the rest": 5}, "shares_of_the_highest_filled_state_percent": {"N 2p": 65, "O 2p": 18, "Nb 4d": 13, "Y 4d": 1, "the rest": 3}, "shares_of_the_lowest_empty_state_percent": {"Nb 4d": 80, "O 2p": 9, "N 2p": 4, "Y 4d": 2, "the rest": 5}}, "structure": {"cell": {"a": 5.247, "b": 5.651, "c": 14.889, "alpha": 90.03, "beta": 89.9, "gamma": 89.58}, "sites": [["Y", "1a", 0, 0, 0], ["Y", "1a", -0.0007, 0.5036, 0.4956], ["Y", "1a", 0.4774, 0.9722, 0.4978], ["Y", "1a", 0.4821, 0.4719, 0.9998], ["Nb", "1a", 0.0491, 0.5434, 0.8291], ["Nb", "1a", 0.0604, 0.0406, 0.659], ["Nb", "1a", 0.4412, 0.4334, 0.3247], ["Nb", "1a", 0.441, 0.9338, 0.1699], ["Nb", "1a", 0.5343, 0.4213, 0.6566], ["Nb", "1a", 0.5589, 0.9217, 0.833], ["Nb", "1a", 0.9214, 0.5497, 0.1638], ["Nb", "1a", 0.9215, 0.05, 0.3307], ["O", "1a", 0.1087, 0.877, 0.2386], ["O", "1a", 0.1105, 0.3779, 0.2537], ["O", "1a", 0.158, 0.3235, 0.9126], ["O", "1a", 0.1982, 0.6798, 0.088], ["O", "1a", 0.2781, 0.7952, 0.9072], ["O", "1a", 0.2007, 0.1793, 0.4034], ["O", "1a", 0.3233, 0.1504, 0.0821], ["O", "1a", 0.3219, 0.6518, 0.4095], ["O", "1a", 0.3756, 0.5962, 0.7597], ["O", "1a", 0.3815, 0.0921, 0.7443], ["O", "1a", 0.659, 0.1435, 0.9148], ["O", "1a", 0.6606, 0.6444, 0.58], ["O", "1a", 0.7572, 0.1674, 0.5937], ["O", "1a", 0.7743, 0.666, 0.9084], ["O", "1a", 0.7096, 0.3067, 0.4061], ["O", "1a", 0.7096, 0.8064, 0.0871], ["O", "1a", 0.8183, 0.8294, 0.4117], ["O", "1a", 0.8212, 0.328, 0.0813], ["O", "1a", 0.864, 0.3727, 0.7457], ["O", "1a", 0.8806, 0.8649, 0.764], ["N", "1a", 0.1589, 0.8125, 0.5852], ["N", "1a", 0.264, 0.2926, 0.5917], ["N", "1a", 0.6078, 0.6205, 0.2368], ["N", "1a", 0.6102, 0.121, 0.255]], "relaxed_in": "r²SCAN", "starting_structure": "a calculated one from the Materials Project"}, "ground_state": {"method": "r²SCAN", "program": "our DFT code", "energy_above_hull_meV_per_atom": 59, "magnetic_order": "none"}, "run_times": {"this_property": ["Our DFT code, r²SCAN single point with density of states (36 atoms, 75 k-points, 440-point k-mesh for the density of states): 5.3 min on 16 vCPUs (AMD EPYC)."]}}